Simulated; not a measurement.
{"formula": "Fe2RhO", "space_group": "P3m1", "property": "orbital make-up of the electronic states", "method": {"name": "r²SCAN, with Löwdin's projections of the states", "program": "our DFT code", "known_error": "In our tests on 61 crystals, our DFT code and VASP agreed within 0.05 eV on a centre and 1 point on a share nine times in ten, but another choice of orbitals often changes a share by 10 to 60% of itself, and typically moves a centre by 0.1 eV, or by 0.3 for an early metal's d and 0.7 for a metal's p."}, "notes": ["Our DFT code projects the states on free atoms' orbitals, made orthogonal by Löwdin's method, and our own script averages over energy, so counts and shares are approximate.", "A shell's centre is the mean energy of the middle 80% of its filled states, over all its element's atoms, and its marks are the means around their 10% and 90% points. Its count includes its share of the bonds, so a formally empty shell has one too.", "What a shell has below the lowest energy that is counted, as in the 2s bands of N, O and F, is left out, so its count can be short.", "Energies are from the Fermi level, and states are counted down to −12 eV. A shell may have gaps between its marks, so its centre is a mean and needn't be a level. Weight in a distant band can pull a mark far out, and the centre too.", "Densities of states are of both spins, and are converged to about 5%, except beside narrow peaks and in dips. Those at the Fermi level are averaged over about 0.1 eV, so beside a steep edge they take in its tail.", "The rest of the states lies in shells that aren't named, such as most elements' outer s, or in no orbital, as between the atoms. Most metals' empty p shells aren't projected on, so their neighbours' counts and shares take in part of that weight.", "The remaining notes are on the crystal's structure and ground state.", "r²SCAN can give a metal moments that are too large, or that the real one lacks, and can choose the wrong order."], "caution": "The crystal's structure or ground state is in some doubt; see the notes after the results.", "structure": {"cell": {"a": 2.822, "c": 7.063}, "sites": [["Fe", "1a", 0, 0, 0], ["Fe", "1b", "1/3", "2/3", 0.426], ["Rh", "1c", "2/3", "1/3", 0.7146], ["O", "1a", 0, 0, 0.2635]], "relaxed_in": "r²SCAN", "starting_structure": "a calculated one from the Open Quantum Materials Database"}, "values": {"filled_shells": {"Fe 3d": {"electrons_per_atom": 6.3, "centre_eV": -3.66, "lower_mark_eV": -6.2, "upper_mark_eV": -1.1}, "Rh 4d": {"electrons_per_atom": 8.4, "centre_eV": -2.86, "lower_mark_eV": -5.0, "upper_mark_eV": -1.0}, "O 2p": {"electrons_per_atom": 5.1, "centre_eV": -5.54, "lower_mark_eV": -7.6, "upper_mark_eV": -2.1}}, "states_at_the_fermi_level_per_eV_per_atom": 0.68, "mean_states_per_eV_per_atom_in_ranges_from_the_fermi_level": {"−1.5 to 0 eV": 0.71, "−0.3 to 0 eV": 0.6, "0 to 0.3 eV": 0.61, "0 to 1.5 eV": 0.84}, "shares_at_the_fermi_level_percent": {"Fe 3d": 62, "Rh 4d": 23, "O 2p": 4, "the rest": 12}, "states_at_the_fermi_level_per_eV_per_atom_of_its_element": {"Fe 3d": 0.85, "Rh 4d": 0.62, "O 2p": 0.098}}, "ground_state": {"method": "r²SCAN", "program": "our DFT code", "energy_above_hull_meV_per_atom": 229, "magnetic_order": "antiferromagnetic"}, "notes_on_the_results": {"notes": ["Within 1.5 eV of the Fermi level the density of states, per eV and atom and averaged over about 0.1 eV, is highest (1.35) at the lower end of that range. Within 1.5 eV of the Fermi level it is lowest (0.27) at −0.70 eV.", "The remaining notes are on the crystal's structure and ground state.", "The ground state leaves out spin–orbit coupling, which is strong on Rh, and can change or remove the moments, and with them the order and any gap."]}, "run_times": {"this_property": ["Our DFT code, r²SCAN single point with density of states (8 atoms, 588 k-points, 3,645-point k-mesh for the density of states, spin-polarised): 29 s on 16 vCPUs (AMD EPYC)."]}}